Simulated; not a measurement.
{"material": "amorphous Mg₀.₆Hf₀.₄O₀.₈₅N₀.₃₇ on SiGe", "family": "amorphous insulators on silicon, germanium and other cubic channels", "design": {"channel": "SiGe", "host": "Mg", "guest": "Hf", "share": 0.4, "nitrogen": 0.3}, "what": "one periodic stack of amorphous Mg₀.₆Hf₀.₄O₀.₈₅N₀.₃₇ and SiGe(001), with two interfaces", "formula": "Hf26Mg39Ge44N28O65Si44", "method": "A stack is periodic, with two abrupt interfaces on SiGe(001), and has no native oxide, interlayer, hydrogen or fixed charge. The insulator has just enough extra anions to take the electrons of the faces' cut bonds. The channel is an unstrained, ordered cell of eight atoms, and not a random alloy. The insulator was melted and quenched between the faces by the learned potential PET-MAD, with every mass set to 25 u, under restraints that keep the channel whole, its back bonds free of anions, the anions apart and the film unpolarised. Then r²SCAN relaxed it for up to about eight steps at one k-point, with the channel's inner planes held, and lined up the two sides by the potentials at their atoms. The insulator's edges are medians over 6 cells of the glass alone, which PET-MAD quenched and r²SCAN relaxed. They are from PBE0 with 1/ε∞ of exact exchange, in one snapshot of PET-MAD's zero-point and 300 K vibrations. The channel's edges are HSE06's at r²SCAN's lattice, with the valence edge raised as spin–orbit coupling raises r²SCAN's. The code is our DFT code, but for the channel's lattice and spin–orbit shift and the glass's ε∞, which are VASP's.", "check_against_measurements": {"summary": "This method failed its check, against internal photoemission from one group on 12 channels and photoemission from seven groups on silicon. Between channels, a change in the insulator's conduction edge over the channel's valence edge was 0.68 eV off (root mean square), where 0.5 was allowed and predicting no change gives 0.70. A change of insulator was 0.69 eV off for electrons, against 0.64, and 0.87 for holes, against 0.92. Without silica, both were about twice as far off as predicting no change. Against internal photoemission, the conduction edges of insulators other than silica lay 0.5 eV too low on silicon, on average, and 0.5 eV too high on germanium. Barriers for holes were 0.7 eV too high on average, and Al₂O₃'s and HfO₂'s on silicon 0.9 to 2.3 eV too high. Nine of the alloy channels weren't compared, SiGe among them. The channel's gap, which the barrier for electrons subtracts, is unchecked, as are the density, the permittivity and the bonds.", "properties": {}}, "caveats": ["The potential feels no long-range field, and it sets where the ions near the interface end up, and so the interface's dipole. Melting eight pairs again in r²SCAN moved their mean barriers by up to 0.7 eV, and the standard errors leave that out.", "A stack has a gap if r²SCAN gives it over 0.3 eV at its one k-point. The others are averaged in, and the mean is unsound if they are the majority.", "By our own rule, a cell is partly crystallised if its cations' strongest Bragg peak is over half a perfect crystal's. Glassy ones have 0.15 to 0.4 of it, and some lie between.", "The hybrid's gaps of these glasses can miss those of real films by about 2 eV either way. Silica's is 9.9 eV against a measured 8.9 (Afanas'ev and Stesmans, 2000)."], "this_stack": {"electron_barrier_ev": 1.561, "hole_barrier_ev": 1.876, "r2scan_gap_at_one_k_point_ev": 0.244}, "mean_of_all_stacks": {"electron_barrier_ev": 1.57, "hole_barrier_ev": 1.868, "percent_with_a_gap": 70.0}, "partly_crystallised": false, "strongest_bragg_peak_of_the_cations": 0.216, "mean_atom_of_the_channel_faces": {"bonds_to_insulator_anions": 1.75, "bonds_to_insulator_cations": 0.062, "bonds_along_the_face": 0.25, "share_with_under_four_bonds": 0.0}, "largest_force_left_ev_angstrom": 0.083, "quench_ps": 14.1, "structure_from_learned_potential": {"lattice_angstrom": [[11.106, 0.0, 0.0], [0.0, 11.106, 0.0], [0.0, 0.0, 32.312]], "sites_fractional": [["Si", 0.0202, 0.0178, 0.4248], ["Ge", 0.225, 0.2372, 0.4265], ["Si", 0.0379, 0.5395, 0.4243], ["Ge", 0.2023, 0.6964, 0.4286], ["Si", 0.514, 0.0197, 0.4311], ["Ge", 0.715, 0.2284, 0.4314], ["Si", 0.524, 0.5217, 0.4345], ["Ge", 0.7083, 0.7445, 0.4373], ["Si", 0.1176, 0.3815, 0.3837], ["Ge", 0.3793, 0.1273, 0.3867], ["Si", 0.1265, 0.8702, 0.3863], ["Ge", 0.3772, 0.6194, 0.389], ["Si", 0.6193, 0.3812, 0.388], ["Ge", 0.8738, 0.1294, 0.387], ["Si", 0.6152, 0.8798, 0.3864], ["Ge", 0.8722, 0.6398, 0.3913], ["Si", 0.9984, 0.2507, 0.3433], ["Ge", 0.2503, 0.999, 0.3441], ["Si", 0.9999, 0.7521, 0.3441], ["Ge", 0.2515, 0.5007, 0.343], ["Si", 0.5029, 0.2542, 0.3443], ["Ge", 0.7475, 0.9999, 0.3444], ["Si", 0.4983, 0.7485, 0.3448], ["Ge", 0.7508, 0.5036, 0.3461], ["Si", 0.1223, 0.125, 0.3008], ["Ge", 0.3778, 0.375, 0.3008], ["Si", 0.1223, 0.625, 0.3008], ["Ge", 0.3778, 0.875, 0.3008], ["Si", 0.6223, 0.125, 0.3008], ["Ge", 0.8778, 0.375, 0.3008], ["Si", 0.6223, 0.625, 0.3008], ["Ge", 0.8778, 0.875, 0.3008], ["Si", 0.0027, 0.0, 0.2578], ["Ge", 0.2472, 0.25, 0.2578], ["Si", 0.0027, 0.5, 0.2578], ["Ge", 0.2472, 0.75, 0.2578], ["Si", 0.5027, 0.0, 0.2578], ["Ge", 0.7472, 0.25, 0.2578], ["Si", 0.5027, 0.5, 0.2578], ["Ge", 0.7472, 0.75, 0.2578], ["Si", 0.1223, 0.375, 0.2148], ["Ge", 0.3778, 0.125, 0.2148], ["Si", 0.1223, 0.875, 0.2148], ["Ge", 0.3778, 0.625, 0.2148], ["Si", 0.6223, 0.375, 0.2148], ["Ge", 0.8778, 0.125, 0.2148], ["Si", 0.6223, 0.875, 0.2148], ["Ge", 0.8778, 0.625, 0.2148], ["Si", 0.0027, 0.25, 0.1719], ["Ge", 0.2472, 0.0, 0.1719], ["Si", 0.0027, 0.75, 0.1719], ["Ge", 0.2472, 0.5, 0.1719], ["Si", 0.5027, 0.25, 0.1719], ["Ge", 0.7472, 0.0, 0.1719], ["Si", 0.5027, 0.75, 0.1719], ["Ge", 0.7472, 0.5, 0.1719], ["Si", 0.1223, 0.125, 0.1289], ["Ge", 0.3778, 0.375, 0.1289], ["Si", 0.1223, 0.625, 0.1289], ["Ge", 0.3778, 0.875, 0.1289], ["Si", 0.6223, 0.125, 0.1289], ["Ge", 0.8778, 0.375, 0.1289], ["Si", 0.6223, 0.625, 0.1289], ["Ge", 0.8778, 0.875, 0.1289], ["Si", 0.0034, 0.0023, 0.0852], ["Ge", 0.2541, 0.2434, 0.083], ["Si", 0.0099, 0.4933, 0.0844], ["Ge", 0.2573, 0.7425, 0.0841], ["Si", 0.5081, 0.999, 0.0826], ["Ge", 0.7502, 0.2489, 0.0831], ["Si", 0.4987, 0.5032, 0.0857], ["Ge", 0.7506, 0.7521, 0.0866], ["Si", 0.12, 0.3578, 0.0387], ["Ge", 0.4004, 0.1347, 0.0368], ["Si", 0.1363, 0.8806, 0.0458], ["Ge", 0.3779, 0.6121, 0.0355], ["Si", 0.6264, 0.3889, 0.0437], ["Ge", 0.8861, 0.128, 0.0389], ["Si", 0.6362, 0.8746, 0.0391], ["Ge", 0.89, 0.6322, 0.0459], ["Si", 0.0227, 0.2167, 0.9868], ["Ge", 0.2398, 0.0229, 0.9997], ["Si", 0.0022, 0.7746, 0.004], ["Ge", 0.2566, 0.4492, 0.988], ["Si", 0.5081, 0.2958, 0.9918], ["Ge", 0.7894, 0.9813, 0.9919], ["Si", 0.5563, 0.7056, 0.0018], ["Ge", 0.7244, 0.5519, 0.006], ["Mg", 0.3027, 0.3634, 0.7631], ["O", 0.0821, 0.9471, 0.7945], ["Mg", 0.0768, 0.5003, 0.6049], ["N", 0.9796, 0.0344, 0.7281], ["Mg", 0.6816, 0.1396, 0.8296], ["Hf", 0.5495, 0.3897, 0.8491], ["O", 0.7566, 0.2326, 0.8783], ["Mg", 0.3654, 0.3328, 0.908], ["O", 0.8844, 0.5249, 0.7208], ["O", 0.9881, 0.271, 0.5367], ["Hf", 0.2639, 0.6505, 0.538], ["O", 0.805, 0.748, 0.5981], ["O", 0.5567, 0.1735, 0.6238], ["Hf", 0.0652, 0.522, 0.747], ["Hf", 0.7643, 0.6617, 0.7027], ["Mg", 0.9675, 0.6711, 0.5307], ["N", 0.3738, 0.812, 0.6444], ["Mg", 0.3384, 0.1521, 0.8368], ["Hf", 0.321, 0.9791, 0.6715], ["Hf", 0.8978, 0.1194, 0.9], ["N", 0.132, 0.7041, 0.862], ["O", 0.1132, 0.1232, 0.4421], ["Hf", 0.8307, 0.4007, 0.6667], ["Mg", 0.7618, 0.3561, 0.9282], ["O", 0.4531, 0.3864, 0.632], ["Hf", 0.4292, 0.8755, 0.5856], ["N", 0.0445, 0.0863, 0.5989], ["O", 0.2548, 0.2785, 0.4778], ["O", 0.0981, 0.8131, 0.6254], ["Mg", 0.5266, 0.7177, 0.7594], ["O", 0.1439, 0.663, 0.7084], ["O", 0.0318, 0.6845, 0.7784], ["Mg", 0.8698, 0.3138, 0.8274], ["O", 0.4717, 0.7378, 0.5424], ["O", 0.7076, 0.0628, 0.7154], ["N", 0.3913, 0.3685, 0.9693], ["O", 0.5357, 0.2572, 0.5425], ["O", 0.2307, 0.5416, 0.7801], ["O", 0.669, 0.8193, 0.6976], ["Mg", 0.5954, 0.1353, 0.9136], ["Hf", 0.1641, 0.068, 0.7436], ["N", 0.7749, 0.3297, 0.6086], ["N", 0.6343, 0.7351, 0.8636], ["N", 0.6128, 0.1158, 0.4542], ["O", 0.177, 0.0178, 0.5218], ["O", 0.1627, 0.391, 0.7248], ["O", 0.2301, 0.2326, 0.8894], ["O", 0.2886, 0.2501, 0.5622], ["N", 0.8145, 0.0414, 0.6372], ["O", 0.8346, 0.1746, 0.7885], ["Mg", 0.8559, 0.9345, 0.5062], ["O", 0.1581, 0.4608, 0.8508], ["O", 0.5316, 0.7346, 0.9529], ["Hf", 0.5956, 0.3425, 0.5936], ["Mg", 0.1554, 0.8874, 0.8481], ["N", 0.4942, 0.2324, 0.8695], ["N", 0.4692, 0.052, 0.694], ["Hf", 0.8662, 0.157, 0.5885], ["O", 0.6426, 0.4844, 0.8949], ["O", 0.4542, 0.3504, 0.7154], ["O", 0.6102, 0.2577, 0.9576], ["N", 0.9508, 0.2623, 0.9421], ["N", 0.7617, 0.0259, 0.9373], ["Hf", 0.0872, 0.3494, 0.8943], ["Mg", 0.432, 0.1351, 0.5707], ["Hf", 0.014, 0.5798, 0.8396], ["N", 0.6031, 0.6338, 0.458], ["Mg", 0.3847, 0.3444, 0.5121], ["Hf", 0.108, 0.9275, 0.5699], ["O", 0.2901, 0.9518, 0.9522], ["O", 0.103, 0.584, 0.5512], ["O", 0.0413, 0.9868, 0.8929], ["N", 0.3221, 0.0305, 0.6075], ["O", 0.8001, 0.516, 0.9572], ["O", 0.9425, 0.2629, 0.6804], ["Mg", 0.9803, 0.539, 0.9485], ["Mg", 0.1463, 0.1913, 0.5164], ["O", 0.5923, 0.8959, 0.6191], ["O", 0.9958, 0.4918, 0.4703], ["N", 0.7934, 0.988, 0.8484], ["Mg", 0.1991, 0.0667, 0.9133], ["Hf", 0.2241, 0.7168, 0.6541], ["O", 0.4725, 0.4477, 0.4733], ["Mg", 0.5335, 0.7576, 0.666], ["Hf", 0.9102, 0.0118, 0.7985], ["O", 0.4375, 0.9331, 0.463], ["Mg", 0.8358, 0.1843, 0.7269], ["Mg", 0.7992, 0.5182, 0.7805], ["Mg", 0.4208, 0.862, 0.9298], ["N", 0.197, 0.1347, 0.6784], ["O", 0.5699, 0.1566, 0.7825], ["N", 0.7829, 0.0538, 0.5471], ["Hf", 0.6312, 0.0401, 0.6576], ["O", 0.3834, 0.7148, 0.7989], ["Hf", 0.2896, 0.6039, 0.8413], ["Mg", 0.7272, 0.7779, 0.8054], ["Mg", 0.3118, 0.4238, 0.5975], ["O", 0.618, 0.5057, 0.5674], ["N", 0.9204, 0.5428, 0.6342], ["N", 0.3661, 0.7297, 0.8862], ["Hf", 0.8955, 0.3945, 0.5084], ["N", 0.9152, 0.881, 0.984], ["O", 0.9636, 0.4459, 0.7936], ["O", 0.8349, 0.6367, 0.8268], ["Mg", 0.5509, 0.8491, 0.5026], ["Mg", 0.1135, 0.3024, 0.6802], ["Hf", 0.7663, 0.5751, 0.598], ["Mg", 0.5621, 0.0118, 0.7488], ["Mg", 0.5101, 0.6253, 0.9015], ["Mg", 0.9819, 0.8486, 0.9258], ["O", 0.261, 0.8227, 0.5611], ["Hf", 0.4466, 0.8505, 0.843], ["O", 0.1593, 0.3505, 0.6242], ["O", 0.4606, 0.3981, 0.794], ["O", 0.2578, 0.1867, 0.7785], ["N", 0.2385, 0.7245, 0.4821], ["O", 0.9141, 0.7814, 0.6935], ["O", 0.9932, 0.2246, 0.8581], ["N", 0.3166, 0.9734, 0.8486], ["Mg", 0.4416, 0.2319, 0.6709], ["N", 0.212, 0.8975, 0.7203], ["N", 0.6698, 0.5655, 0.6591], ["Mg", 0.9451, 0.7355, 0.6355], ["N", 0.1359, 0.124, 0.9733], ["O", 0.5394, 0.9571, 0.8953], ["O", 0.9525, 0.9457, 0.4592], ["O", 0.0605, 0.7104, 0.9606], ["N", 0.166, 0.4797, 0.9411], ["Mg", 0.633, 0.1183, 0.518], ["O", 0.6854, 0.6396, 0.7582], ["Mg", 0.9881, 0.0761, 0.6646], ["Mg", 0.4966, 0.4961, 0.6812], ["Mg", 0.5275, 0.5719, 0.5202], ["O", 0.85, 0.8658, 0.7693], ["Mg", 0.7563, 0.9154, 0.5914], ["Hf", 0.5865, 0.3139, 0.7574], ["O", 0.3634, 0.4991, 0.5438], ["Hf", 0.7724, 0.6122, 0.885], ["O", 0.775, 0.3056, 0.4764], ["O", 0.7232, 0.8306, 0.4849], ["O", 0.6994, 0.3855, 0.8053], ["O", 0.8395, 0.7617, 0.9097], ["Mg", 0.1994, 0.6664, 0.9219], ["Hf", 0.7103, 0.8887, 0.8932], ["Hf", 0.1993, 0.1703, 0.6122], ["N", 0.9309, 0.4906, 0.8872], ["O", 0.5659, 0.8723, 0.7874], ["O", 0.9755, 0.8422, 0.5418], ["O", 0.438, 0.6511, 0.7095], ["Hf", 0.041, 0.8241, 0.74], ["O", 0.721, 0.3283, 0.7141], ["O", 0.8509, 0.5414, 0.5407], ["Mg", 0.2927, 0.6787, 0.7467], ["Mg", 0.8136, 0.9261, 0.7111], ["Mg", 0.2802, 0.9034, 0.4926], ["O", 0.5057, 0.992, 0.5425], ["O", 0.4081, 0.4874, 0.8729], ["O", 0.2424, 0.5804, 0.6177]]}, "structure_after_r2scan": {"lattice_angstrom": [[11.106, 0.0, 0.0], [0.0, 11.106, 0.0], [0.0, 0.0, 32.312]], "sites_fractional": [["Si", 0.0132, 0.0175, 0.4269], ["Ge", 0.2219, 0.2335, 0.4278], ["Si", 0.0334, 0.533, 0.4238], ["Ge", 0.1937, 0.6921, 0.4315], ["Si", 0.5112, 0.0118, 0.4321], ["Ge", 0.7108, 0.2205, 0.4352], ["Si", 0.5207, 0.5166, 0.4382], ["Ge", 0.7058, 0.7421, 0.439], ["Si", 0.1186, 0.3781, 0.3838], ["Ge", 0.3764, 0.1239, 0.3883], ["Si", 0.1219, 0.8687, 0.3873], ["Ge", 0.3742, 0.6197, 0.3902], ["Si", 0.6169, 0.3765, 0.3896], ["Ge", 0.8687, 0.1286, 0.3867], ["Si", 0.6156, 0.8766, 0.3872], ["Ge", 0.8697, 0.6366, 0.3918], ["Si", 0.9967, 0.2493, 0.3437], ["Ge", 0.2472, 0.9966, 0.3451], ["Si", 0.9971, 0.7511, 0.3446], ["Ge", 0.2512, 0.4995, 0.3433], ["Si", 0.4999, 0.2512, 0.3452], ["Ge", 0.7452, 0.9973, 0.3444], ["Si", 0.4978, 0.7469, 0.3457], ["Ge", 0.7472, 0.5011, 0.3471], ["Si", 0.1223, 0.125, 0.3008], ["Ge", 0.3778, 0.375, 0.3008], ["Si", 0.1223, 0.625, 0.3008], ["Ge", 0.3778, 0.875, 0.3008], ["Si", 0.6223, 0.125, 0.3008], ["Ge", 0.8778, 0.375, 0.3008], ["Si", 0.6223, 0.625, 0.3008], ["Ge", 0.8778, 0.875, 0.3008], ["Si", 0.0027, 0.0, 0.2578], ["Ge", 0.2472, 0.25, 0.2578], ["Si", 0.0027, 0.5, 0.2578], ["Ge", 0.2472, 0.75, 0.2578], ["Si", 0.5027, 0.0, 0.2578], ["Ge", 0.7472, 0.25, 0.2578], ["Si", 0.5027, 0.5, 0.2578], ["Ge", 0.7472, 0.75, 0.2578], ["Si", 0.1223, 0.375, 0.2148], ["Ge", 0.3778, 0.125, 0.2148], ["Si", 0.1223, 0.875, 0.2148], ["Ge", 0.3778, 0.625, 0.2148], ["Si", 0.6223, 0.375, 0.2148], ["Ge", 0.8778, 0.125, 0.2148], ["Si", 0.6223, 0.875, 0.2148], ["Ge", 0.8778, 0.625, 0.2148], ["Si", 0.0027, 0.25, 0.1719], ["Ge", 0.2472, 0.0, 0.1719], ["Si", 0.0027, 0.75, 0.1719], ["Ge", 0.2472, 0.5, 0.1719], ["Si", 0.5027, 0.25, 0.1719], ["Ge", 0.7472, 0.0, 0.1719], ["Si", 0.5027, 0.75, 0.1719], ["Ge", 0.7472, 0.5, 0.1719], ["Si", 0.1223, 0.125, 0.1289], ["Ge", 0.3778, 0.375, 0.1289], ["Si", 0.1223, 0.625, 0.1289], ["Ge", 0.3778, 0.875, 0.1289], ["Si", 0.6223, 0.125, 0.1289], ["Ge", 0.8778, 0.375, 0.1289], ["Si", 0.6223, 0.625, 0.1289], ["Ge", 0.8778, 0.875, 0.1289], ["Si", 0.0026, 0.0028, 0.0859], ["Ge", 0.252, 0.243, 0.0839], ["Si", 0.008, 0.4923, 0.0853], ["Ge", 0.2556, 0.7425, 0.0852], ["Si", 0.506, 0.9994, 0.0837], ["Ge", 0.7473, 0.2509, 0.0845], ["Si", 0.4959, 0.5028, 0.0861], ["Ge", 0.751, 0.7522, 0.0872], ["Si", 0.1148, 0.3549, 0.0405], ["Ge", 0.3959, 0.1332, 0.0381], ["Si", 0.1329, 0.8776, 0.0475], ["Ge", 0.3715, 0.6112, 0.0364], ["Si", 0.6222, 0.3859, 0.0447], ["Ge", 0.8798, 0.127, 0.0409], ["Si", 0.6312, 0.8726, 0.041], ["Ge", 0.8877, 0.6286, 0.0466], ["Si", 0.0143, 0.2132, 0.9882], ["Ge", 0.2343, 0.0193, 0.0024], ["Si", 0.9974, 0.7726, 0.0061], ["Ge", 0.249, 0.4487, 0.9896], ["Si", 0.5007, 0.2932, 0.9943], ["Ge", 0.779, 0.9756, 0.9934], ["Si", 0.5513, 0.7031, 0.0035], ["Ge", 0.7183, 0.5498, 0.0077], ["Mg", 0.2871, 0.3564, 0.7651], ["O", 0.062, 0.9431, 0.798], ["Mg", 0.0424, 0.4665, 0.5995], ["N", 0.9594, 0.0225, 0.7308], ["Mg", 0.6699, 0.1327, 0.8317], ["Hf", 0.5347, 0.3847, 0.8522], ["O", 0.7414, 0.224, 0.8816], ["Mg", 0.3509, 0.329, 0.9108], ["O", 0.8657, 0.5197, 0.7224], ["O", 0.9972, 0.2879, 0.5406], ["Hf", 0.2208, 0.63, 0.5397], ["O", 0.7929, 0.725, 0.594], ["O", 0.5291, 0.1521, 0.6276], ["Hf", 0.0497, 0.5153, 0.7476], ["Hf", 0.7409, 0.6559, 0.707], ["Mg", 0.9102, 0.6768, 0.5434], ["N", 0.3478, 0.7887, 0.6477], ["Mg", 0.3247, 0.1485, 0.8394], ["Hf", 0.2953, 0.9576, 0.6748], ["Hf", 0.8853, 0.1126, 0.9014], ["N", 0.1181, 0.6977, 0.8638], ["O", 0.109, 0.1208, 0.4426], ["Hf", 0.8118, 0.3899, 0.671], ["Mg", 0.7514, 0.3506, 0.9301], ["O", 0.4284, 0.3703, 0.6363], ["Hf", 0.4067, 0.8538, 0.5879], ["N", 0.0204, 0.0742, 0.6019], ["O", 0.2518, 0.2682, 0.4796], ["O", 0.0694, 0.8042, 0.6279], ["Mg", 0.506, 0.705, 0.7648], ["O", 0.125, 0.6524, 0.7066], ["O", 0.0161, 0.678, 0.7793], ["Mg", 0.8571, 0.3062, 0.8278], ["O", 0.4617, 0.7257, 0.5454], ["O", 0.6834, 0.0546, 0.7182], ["N", 0.3822, 0.364, 0.9725], ["O", 0.5137, 0.2387, 0.5455], ["O", 0.2118, 0.5394, 0.7815], ["O", 0.6467, 0.8141, 0.6989], ["Mg", 0.5866, 0.1331, 0.9152], ["Hf", 0.1457, 0.0589, 0.7475], ["N", 0.7473, 0.3152, 0.6144], ["N", 0.6222, 0.7274, 0.8662], ["N", 0.6081, 0.1079, 0.4567], ["O", 0.1718, 0.0088, 0.525], ["O", 0.1469, 0.3824, 0.7269], ["O", 0.2156, 0.2279, 0.8933], ["O", 0.2715, 0.2372, 0.5659], ["N", 0.7922, 0.0169, 0.6426], ["O", 0.8168, 0.1654, 0.7909], ["Mg", 0.8423, 0.9368, 0.5089], ["O", 0.1456, 0.4545, 0.8527], ["O", 0.5262, 0.7323, 0.9549], ["Hf", 0.5695, 0.3193, 0.5981], ["Mg", 0.1373, 0.8819, 0.85], ["N", 0.4781, 0.2295, 0.8732], ["N", 0.4442, 0.0288, 0.6975], ["Hf", 0.8369, 0.1366, 0.5967], ["O", 0.6308, 0.4776, 0.8979], ["O", 0.4357, 0.3327, 0.7193], ["O", 0.6019, 0.2524, 0.9606], ["N", 0.9396, 0.2552, 0.9445], ["N", 0.7495, 0.0196, 0.9396], ["Hf", 0.0733, 0.3442, 0.8957], ["Mg", 0.4051, 0.1147, 0.5727], ["Hf", 0.0009, 0.5729, 0.8405], ["N", 0.5953, 0.6349, 0.458], ["Mg", 0.3773, 0.3334, 0.5141], ["Hf", 0.0945, 0.9187, 0.5722], ["O", 0.2847, 0.95, 0.9554], ["O", 0.0546, 0.574, 0.5479], ["O", 0.0281, 0.9818, 0.897], ["N", 0.2929, 0.0087, 0.6096], ["O", 0.7911, 0.5123, 0.9589], ["O", 0.9222, 0.2502, 0.6828], ["Mg", 0.9717, 0.539, 0.95], ["Mg", 0.1409, 0.1872, 0.5193], ["O", 0.5687, 0.8747, 0.6211], ["O", 0.9898, 0.4761, 0.4675], ["N", 0.7815, 0.9819, 0.8516], ["Mg", 0.1939, 0.0564, 0.9133], ["Hf", 0.1947, 0.6951, 0.6499], ["O", 0.4698, 0.4435, 0.4774], ["Mg", 0.5114, 0.738, 0.6694], ["Hf", 0.8899, 0.0002, 0.7991], ["O", 0.4348, 0.9239, 0.4634], ["Mg", 0.8148, 0.1735, 0.7291], ["Mg", 0.783, 0.5086, 0.7828], ["Mg", 0.4101, 0.8556, 0.9324], ["N", 0.177, 0.1207, 0.6817], ["O", 0.5509, 0.1463, 0.7866], ["N", 0.7582, 0.0425, 0.5525], ["Hf", 0.6042, 0.0169, 0.6617], ["O", 0.361, 0.7138, 0.802], ["Hf", 0.2747, 0.5983, 0.8431], ["Mg", 0.71, 0.7663, 0.8081], ["Mg", 0.2892, 0.4061, 0.5992], ["O", 0.5835, 0.4864, 0.5739], ["N", 0.8995, 0.5248, 0.6345], ["N", 0.3524, 0.7252, 0.8896], ["Hf", 0.8935, 0.3934, 0.5094], ["N", 0.9071, 0.8789, 0.988], ["O", 0.9489, 0.4378, 0.7947], ["O", 0.8216, 0.6273, 0.8294], ["Mg", 0.5398, 0.8291, 0.5038], ["Mg", 0.0946, 0.2907, 0.6832], ["Hf", 0.7385, 0.5513, 0.6008], ["Mg", 0.5413, 0.0009, 0.7525], ["Mg", 0.4984, 0.6215, 0.9028], ["Mg", 0.9663, 0.8432, 0.9281], ["O", 0.2359, 0.7937, 0.5671], ["Hf", 0.4264, 0.8492, 0.8459], ["O", 0.138, 0.3351, 0.6271], ["O", 0.4452, 0.3938, 0.7969], ["O", 0.2417, 0.1787, 0.7816], ["N", 0.2279, 0.7215, 0.4847], ["O", 0.8917, 0.77, 0.695], ["O", 0.9785, 0.2207, 0.8606], ["N", 0.2967, 0.9713, 0.8548], ["Mg", 0.4143, 0.2127, 0.6756], ["N", 0.1936, 0.8867, 0.7265], ["N", 0.6496, 0.5578, 0.6633], ["Mg", 0.9218, 0.7145, 0.638], ["N", 0.1278, 0.1193, 0.9779], ["O", 0.5256, 0.952, 0.8972], ["O", 0.9403, 0.9576, 0.4626], ["O", 0.0521, 0.7099, 0.9625], ["N", 0.1554, 0.4771, 0.9433], ["Mg", 0.6096, 0.101, 0.5214], ["O", 0.6669, 0.6322, 0.7628], ["Mg", 0.9733, 0.0605, 0.6682], ["Mg", 0.4792, 0.4807, 0.6852], ["Mg", 0.4981, 0.5599, 0.527], ["O", 0.8287, 0.8546, 0.7706], ["Mg", 0.7332, 0.8942, 0.5938], ["Hf", 0.5683, 0.3033, 0.7613], ["O", 0.3317, 0.4867, 0.5439], ["Hf", 0.761, 0.6046, 0.888], ["O", 0.7778, 0.2923, 0.479], ["O", 0.7163, 0.8243, 0.4878], ["O", 0.6839, 0.3757, 0.8088], ["O", 0.8225, 0.7549, 0.9149], ["Mg", 0.1899, 0.6638, 0.9233], ["Hf", 0.6948, 0.8799, 0.8952], ["Hf", 0.1768, 0.1556, 0.6153], ["N", 0.9201, 0.485, 0.8896], ["O", 0.5473, 0.8633, 0.7915], ["O", 0.9587, 0.8434, 0.5438], ["O", 0.4249, 0.636, 0.715], ["Hf", 0.0195, 0.8155, 0.7407], ["O", 0.7043, 0.3226, 0.7193], ["O", 0.8149, 0.5238, 0.5417], ["Mg", 0.2715, 0.6809, 0.7471], ["Mg", 0.7942, 0.9196, 0.711], ["Mg", 0.2769, 0.8996, 0.4935], ["O", 0.4785, 0.9741, 0.5441], ["O", 0.3944, 0.4841, 0.8759], ["O", 0.2062, 0.5628, 0.611]]}, "definitions": "The barrier for holes is the channel's valence edge less the insulator's, and that for electrons is the insulator's conduction edge less the channel's. By our own rule, the glass's valence edge passes over one filled level for every 20 anions, which in oxides usually puts it 0.2 to 0.7 eV under the highest, and with nitrogen can put it further. Its conduction edge passes over up to as many empty levels that are spread over fewer than ten atoms.", "run_times": ["r²SCAN and HSE06 on the channel's crystal in our DFT code (8 atoms): 40 s on 16 vCPUs (AMD EPYC).", "melt, quench and vibrations of the glass with PET-MAD, 6 runs (122 atoms): 2,078 to 2,417 s each on 4 vCPUs (AMD EPYC).", "r²SCAN relaxation of the glass in our DFT code, 6 runs (122 atoms): 138 to 551 s each on 16 vCPUs (AMD EPYC).", "levels of the glass in our DFT code, once with HSE06 and twice with dielectric-dependent PBE0, 6 runs (122 atoms): 634 to 1,197 s each on 16 vCPUs (AMD EPYC).", "melt and quench of the insulator on the channel with PET-MAD, 10 runs (246 atoms): 871 to 1,387 s each on 16 vCPUs (AMD EPYC, Intel Xeon).", "r²SCAN relaxation of the stack in our DFT code, 10 runs (246 atoms): 248 to 1,042 s each on 16 vCPUs (AMD EPYC, Intel Xeon)."]}